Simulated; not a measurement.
{"formula": "Mg4HgS5", "space_group": "R3m", "property": "Seebeck coefficient against doping and temperature", "of": {"carriers": "holes"}, "method": {"name": "Boltzmann equation at a constant relaxation time, on r²SCAN's bands with spin–orbit coupling", "program": "The DFT code and BoltzTraP2 26.3.1", "known_error": "In our only tests with gaps over 1 eV in r²SCAN, on three oxides and TiCoSb, whose gaps reach 2.2 eV, it fell short of all 14 measured coefficients, typically by a third. Our checks add no k-points between the lines that a note describes, so a value can occasionally be off by several times what they show, above all where many bands cross near an edge, as in a supercell."}, "notes": ["Each mass is that of one parabolic band with as many holes and the same conductivity or Seebeck coefficient.", "While one sign of carrier conducts, the coefficient depends on how the relaxation time changes with energy, and not on its length. The second set of values has scattering in proportion to the density of states, which in doped crystals missed measurements by more, nearly always falling short, and sometimes had the wrong sign.", "The highest power factor is sought among the dopings of 10¹⁷ to 10²¹ per cm³ that give the coefficient the carriers' own sign, and leave the Fermi level within 0.5 eV of the gap.", "Doping only moves the Fermi level in the static crystal's bands, which is crude at 10²¹ per cm³. Phonon drag and polarons are left out, and whether the crystal can be so doped or so heated isn't calculated.", "The remaining notes are on the crystal's structure and ground state.", "The gap in r²SCAN is typically 20 to 30% too narrow, by our tests."], "caution": "Some of these results are doubtful; see the notes after them.", "structure": {"cell": {"a": 4.044, "c": 49.432}, "sites": [["Mg", "3a", 0, 0, 0], ["Mg", "3a", 0, 0, 0.1969], ["Mg", "3a", 0, 0, 0.3988], ["Mg", "3a", 0, 0, 0.7978], ["Hg", "3a", 0, 0, 0.597], ["S", "3a", 0, 0, 0.1472], ["S", "3a", 0, 0, 0.3492], ["S", "3a", 0, 0, 0.5454], ["S", "3a", 0, 0, 0.7482], ["S", "3a", 0, 0, 0.9505]], "relaxed_in": "r²SCAN", "starting_structure": "a calculated one from the Alexandria database"}, "values": {"net_doping_per_cm3": [1e+18, 1e+19, 1e+20, 1e+21], "seebeck_coefficient_microvolt_per_K": {"300 K": [558, 360, 166, 25], "600 K": [622, 423, 226, 50], "900 K": [656, 458, 259, 72]}, "seebeck_coefficient_with_scattering_by_density_of_states_microvolt_per_K": {"300 K": [543, 346, 157, 19], "600 K": [611, 413, 216, 39], "900 K": [644, 446, 248, 56]}, "seebeck_coefficient_by_axis_microvolt_per_K": {"a": {"300 K": [558, 360, 166, 25], "600 K": [622, 423, 226, 50], "900 K": [656, 458, 259, 72]}, "c": {"300 K": [null, null, null, 56], "600 K": [null, null, 310, 130], "900 K": [833, 644, 450, 326]}}, "conductivity_over_relaxation_time_1e18_per_ohm_m_s": {"300 K": [0.023, 0.23, 2.4, 22], "600 K": [0.024, 0.24, 2.4, 22], "900 K": [0.023, 0.23, 2.3, 21]}, "conductivity_over_relaxation_time_by_axis_1e18_per_ohm_m_s": {"a": {"300 K": [0.035, 0.35, 3.6, 33], "600 K": [0.035, 0.35, 3.6, 33], "900 K": [0.035, 0.35, 3.5, 32]}, "c": {"300 K": [null, null, null, 0.014], "600 K": [null, null, 0.00062, 0.016], "900 K": [9.6e-06, 9.7e-05, 0.0011, 0.028]}}, "undoped_seebeck_coefficient_microvolt_per_K": {"900 K": -506}, "undoped_seebeck_coefficient_with_scattering_by_density_of_states_microvolt_per_K": {"900 K": -905}, "undoped_seebeck_coefficient_by_axis_microvolt_per_K": {"a": {"900 K": -479}, "c": {"900 K": -971}}, "undoped_conductivity_over_relaxation_time_1e18_per_ohm_m_s": {"900 K": 0.00015}, "undoped_conductivity_over_relaxation_time_by_axis_1e18_per_ohm_m_s": {"a": {"900 K": 0.00022}, "c": {"900 K": 2.5e-05}}, "undoped_carriers_of_each_sign_per_cm3": {"900 K": 1500000000000000.0}, "fermi_level_below_the_valence_band_top_eV": {"300 K": [-0.11, -0.05, 0.02, 0.27], "600 K": [-0.26, -0.14, -0.01, 0.27], "900 K": [-0.43, -0.25, -0.06, 0.26]}, "conductivity_mass_in_electron_masses": {"300 K": [1.2, 1.2, 1.2, 1.3], "600 K": [1.2, 1.2, 1.2, 1.3], "900 K": [1.2, 1.2, 1.2, 1.3]}, "seebeck_mass_in_electron_masses": {"300 K": [1.6, 1.6, 1.5, 0.83], "600 K": [1.4, 1.3, 1.3, 0.84], "900 K": [1.2, 1.2, 1.1, 0.82]}, "highest_power_factor_over_relaxation_time_1e10_W_per_m_K2_s": {"300 K": 6.6, "600 K": 13, "900 K": 19}, "doping_at_that_power_factor_per_cm3": {"300 K": 1e+20, "600 K": 2e+20, "900 K": 3e+20}, "seebeck_coefficient_at_that_power_factor_microvolt_per_K": {"300 K": 160, "600 K": 167, "900 K": 171}, "gap_of_these_bands_eV": 1.69}, "ground_state": {"method": "r²SCAN", "program": "dft", "energy_above_hull_meV_per_atom": 38, "magnetic_order": "none"}, "notes_on_the_results": {"notes": ["The bands have a gap of 1.69 eV, against a gap of 1.72 eV without spin–orbit coupling.", "The sums count the calculated bands' states within 1.2 eV of the band edges, with BoltzTraP2's limit on the Fermi function's argument (fd._FD_XMAX) set to 60. For the second set, our script finds the mean squared velocity at each energy in bins of 0.005 meV, on up to eight randomly shifted k-meshes.", "BoltzTraP2 interpolated the bands from 402 k-points that symmetry leaves distinct, and misses further points near the edges by about 1 meV. The crystal's lattice planes lie up to 16.5 Å apart, so each k-point near a band edge was put on a line of 16 across the zone, at right angles to those planes. As a check, the sums were repeated with lines of half as many, and with a Fourier series that is smoother from one line to the next, each time with other random shifts. That changes the given tables of Seebeck coefficients and conductivities by 5% or less, with a coefficient's size taken as at least 86 μV/K and at most 500. Any that it changes by over 5%, or doesn't give, is null, as is an axis's coefficient wherever its conductivity is. So is any mass or power factor that rests on one, or itself changes by over 10%, or whose best doping isn't settled.", "The undoped values hang on the gap, and the coefficient above all on the assumption that electrons and holes have the same relaxation time. At 900 K they hold only for a perfect crystal, since a real one's defects can outnumber so few carriers. At 300 and 600 K so few carriers cross the gap that they aren't given.", "The values without an axis are for grains of all orientations side by side. It can conduct under 5% as well along c as it does at best, so the coefficient there is of little use."]}, "run_times": {"this_property": ["r²SCAN+SOC single point with band energies, 5 runs (10 atoms, 49 k-points): from 12 s (bands at 21 k-points) to 91 s (bands at 170 k-points) on 16 vCPUs, summing to 3.6 min.", "BoltzTraP2, band interpolation and Boltzmann transport, 3 runs (10 atoms, 8 bands): from 19 s (210 irreducible k-points) to 31 s (402 irreducible k-points) on 4 vCPUs (AMD EPYC), summing to 79 s.", "Together these used 63 vCPU-minutes."]}}